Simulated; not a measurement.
{"formula": "Li2Cu2(SO4)3", "space_group": "C2/c", "property": "relaxed structure and formation energy", "method": {"name": "r²SCAN+U (U = 3 eV on Cu)", "program": "dft", "known_error": "On oxides, oxysalts and halides of mono- and divalent Cu in our tests, each left out of the fit of its elements' energies, it missed measured formation enthalpies by 0.02 eV per atom on average. Its competing phases and elements may have used any of our builds. Put on one zero, their energies agreed within 0.13 meV per atom in nine of ten, but about one magnetic run in fifty ended in another state."}, "notes": ["The hull is built from a list of measured and predicted phases of these elements, in the same method. Most of those were relaxed by a learned potential and then loosely by DFT, which in a few left the potential's cell as it was.", "The energies of the metals with a U, and of O₂, F₂ and Cl₂, each have a shift that is fitted to measured formation enthalpies.", "A label such as S1 counts that element's sites, in the structure's order.", "The formation energy is relative to bcc Li, Cu's fitted energy, orthorhombic S₈ and O₂'s fitted energy.", "The relaxed crystal is itself among the listed phases, one from the Materials Project.", "Its gap is called direct or indirect in the zone of the magnetic cell, which is twice as large as the crystal's primitive cell and folds its bands.", "In our tests on ten oxides and oxychlorides of divalent Cu, the gap in r²SCAN with a U missed measured ones by 0.4 eV on average, and was from 1.0 too narrow to 0.4 too wide.", "r²SCAN+U can choose the wrong magnetic order, or give one to a crystal that really has none."], "caution": "Some of these results are doubtful; see the notes after them.", "values": {"formation_energy_eV_per_atom": -1.597, "energy_above_hull_meV_per_atom": 27, "band_gap_eV": 2.18, "gap_is_direct": false, "least_direct_gap_eV": 2.19, "density_g_per_cm3": 3.26, "volume_Å3_per_atom": 11.49, "magnetic_order": "antiferromagnetic", "kind_of_order_is_decided_in_this_method": true, "net_moment_μB_per_formula_unit": 0.0, "dimensions_of_bonding": 3, "is_polar": false, "nearest_neighbours_Å": {"S–O": 1.45, "Cu–O": 1.95, "Li–O": 2.0}, "neighbours": {"Li": "5 O at 2.00 to 2.35 Å [1 more O at 2.83 Å]", "Cu": "6 O (5 at 1.95 to 2.14 and 1 at 2.70 Å) [CuO₆ octahedron, uneven bonds, angles 71 to 101°]", "S1 and S2": "4 O at 1.45 to 1.50 Å", "O1 and O2": "1 S at 1.45 to 1.46 Å and 1 Cu at 1.95 to 2.14 Å (S–O–Cu 144 to 159°)", "O3 and O4": "1 S at 1.50 Å, 1 Cu at 1.96 to 1.97 Å and 1 Li at 2.10 Å", "O5": "1 S at 1.46 Å and 2 Li at 2.00 and 2.01 Å", "O6": "1 S at 1.49 Å, 2 Cu at 2.01 and 2.70 Å and 1 Li at 2.35 Å"}, "shortest_distances_of_other_pairs_Å": {"Li–Li": 2.88, "Li–Cu": 3.22, "Cu–Cu": 3.85}, "lowest_mixture_of_other_formulas": [{"formula": "CuSO4", "space_group": "Pnma", "share_of_atoms": 0.632, "formation_energy_eV_per_atom": -1.33, "structure_is_from": "the Materials Project"}, {"formula": "Li2SO4", "space_group": "P2_1/c", "share_of_atoms": 0.368, "formation_energy_eV_per_atom": -2.128, "structure_is_from": "the Materials Project"}], "energy_above_that_mixture_meV_per_atom": 27}, "structure": {"cell": {"a": 13.257, "b": 8.352, "c": 9.137, "beta": 120.32}, "sites": [["Li", "8f", 0.2303, 0.093, 0.0455], ["Cu", "8f", 0.1164, 0.2509, 0.5305], ["S", "4e", 0, 0.9557, 0.25], ["S", "8f", 0.1477, 0.3927, 0.1722], ["O", "8f", 0.0244, 0.3721, 0.1191], ["O", "8f", 0.0672, 0.1409, 0.6971], ["O", "8f", 0.0878, 0.0568, 0.394], ["O", "8f", 0.178, 0.433, 0.6896], ["O", "8f", 0.1784, 0.3156, 0.0561], ["O", "8f", 0.2184, 0.3311, 0.3495]], "relaxed_in": "r²SCAN+U (U = 3 eV on Cu)", "before_relaxation": {"source": "a calculated one from the Materials Project", "space_group": "C2/c", "cell": {"a": 13.423, "b": 8.38, "c": 9.244, "beta": 119.91}, "sites": [["Li", "8f", 0.2329, 0.0925, 0.0496], ["Cu", "8f", 0.1162, 0.247, 0.5233], ["S", "4e", 0, 0.9517, 0.25], ["S", "8f", 0.1475, 0.3954, 0.1734], ["O", "8f", 0.0255, 0.372, 0.1211], ["O", "8f", 0.0598, 0.1446, 0.6853], ["O", "8f", 0.0925, 0.0538, 0.3861], ["O", "8f", 0.1757, 0.4294, 0.6844], ["O", "8f", 0.182, 0.3133, 0.0646], ["O", "8f", 0.2171, 0.3425, 0.3535]]}}, "notes_on_the_results": {"notes": ["DFT reaches this structure both by itself and after a learned potential has taken the relaxation's first steps. No distortion of lower symmetry was looked for, except any that an order of spins or orbitals brings, so the crystal may be unstable against one.", "Through its 5 O, Li shares edges with 1 Li, 1 Cu and 1 S, and corners with 2 Cu and 3 S. Through its 6 O, Cu shares edges with 1 Li and 1 Cu, and corners with 2 Li and 6 S. Through its 4 O, S1 shares corners with 2 Li and 4 Cu. Through its 4 O, S2 shares an edge with 1 Li, and corners with 2 Li and 4 Cu.", "Another structure of this formula, one from the Materials Project in space group Pbcn, lies 7 meV per atom above the crystal.", "Occupations of the d shells' natural orbitals, out of 1 for each spin, with U = 3 eV on Cu: Cu, majority 1.00 × 2, 0.99 × 3 and minority 1.00 × 2, 0.99 × 2, 0.26.", "The electrons with a U may settle in several states, and this is the lowest that a search found in this cell."]}, "run_times": {"relaxation_and_ground_state": ["The learned potential PET-MAD, first guess at the structure, which DFT may not use (38 atoms): 12 s on 4 vCPUs (Intel Xeon).", "r²SCAN+U single point, 19 runs (spin-polarised): from 6 s (38 atoms, 16 k-points, light settings) to 57 s (38 atoms, 96 k-points) on 16 vCPUs, summing to 5.8 min.", "r²SCAN+U single point (38 atoms, 16 k-points, light settings): 7 s on 4 vCPUs (AMD EPYC).", "r²SCAN+U search for the lowest filling of the orbitals, 2 runs (38 atoms, 9 k-points, spin-polarised, light settings): 4.8 to 5.1 min each on 4 vCPUs (AMD EPYC).", "r²SCAN+U search for the lowest filling of the orbitals (76 atoms, 4 k-points, spin-polarised, light settings): 27 s on 16 vCPUs (Intel Xeon).", "r²SCAN+U relaxation, 2 runs (38 atoms, spin-polarised): 22 s (24 k-points, 8 steps) and 45 s (16 k-points, 7 steps) on 16 vCPUs.", "r²SCAN+U single point with band energies, 2 runs (76 atoms, 48 k-points, spin-polarised): 46 s (bands at 21 k-points) and 2.1 min (bands at 51 k-points) on 16 vCPUs.", "Together these used 3.4 vCPU-hours."]}}